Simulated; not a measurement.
{"formula": "KNO3", "space_group": "Pnma", "property": "band gap", "method": {"name": "HSE06, without phonons or spin–orbit coupling, but for the values that name the coupling", "program": "dft", "known_error": "In our tests on crystals other than halides to which it gave 4 to 6 eV, HSE06 missed 14 measured band gaps by 0.4 eV on average, nearly always too narrow, and 28 edges of absorption by as much, either way."}, "notes": ["The nitrate ion also absorbs light near 4.1 eV, by an excitation within the ion, which a band gap leaves out (in water at 303 nm: Holliman et al., 2017, Sci. Rep. 7, 11105).", "HSE06's band edges were sought on its k-mesh, at points where the ground state's bands lie at or near their edges, and where its own levels pointed to a narrower gap. So a place that symmetry doesn't fix is usually taken from those bands, and is only rough.", "Coordinates of k are in the reciprocal axes of the conventional cell."], "caution": "The crystal's structure or ground state is in some doubt; see the notes after the results.", "values": {"band_gap_eV": 5.4, "gap_type": "direct", "valence_top_at": "near k = (0, 0, 0.25)", "conduction_bottom_at": "near k = (0, 0, 0.25)", "least_direct_gap_eV": 5.4, "band_gap_with_spin_orbit_eV": 5.4}, "structure": {"cell": {"a": 7.114, "b": 5.753, "c": 7.058}, "sites": [["K", "4c", 0.1419, 0.25, 0.0962], ["N", "4c", 0.135, 0.25, 0.6387], ["O", "4c", 0.2469, 0.25, 0.5021], ["O", "8d", 0.0798, 0.0615, 0.7085]], "relaxed_in": "r²SCAN", "starting_structure": "a calculated one from the Materials Project"}, "ground_state": {"method": "r²SCAN", "program": "dft", "energy_above_hull_meV_per_atom": 15, "band_gap_eV": 3.9, "magnetic_order": "none"}, "notes_on_the_results": {"notes": ["Spin–orbit coupling doesn't change the gap in r²SCAN on this structure, and so is taken not to change HSE06's.", "The remaining notes are on the crystal's structure and ground state.", "The crystal's relaxation moved far from the starting structure.", "The crystal lies 15 meV per atom above another structure of this formula, a measured one (COD 9012754) in space group Pnma too but with its atoms arranged differently."]}, "run_times": {"this_property": ["HSE06 single point with band energies (20 atoms, 16 k-points, bands at 2 k-points): 12 s on 16 vCPUs (AMD EPYC).", "r²SCAN+SOC single point with band energies (20 atoms, 36 k-points, with a search for the band edges over many further k-points): 13 s on 16 vCPUs (AMD EPYC).", "Together these used 6.7 vCPU-minutes.", "Of these, the runs added for a study of the band edges with spin–orbit coupling (methods run: r²SCAN+SOC) used 3.5 vCPU-minutes.", "A calculation may also rest on runs that weren't added for it."]}}